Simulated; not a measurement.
{"formula": "Sr2(CN2)I2", "space_group": "C2/m", "property": "relaxed structure and formation energy", "method": {"name": "r²SCAN+rVV10", "program": "dft", "known_error": "On layered crystals in our tests, it missed measured formation enthalpies by 0.08 eV per atom and volumes by 1.9% on average. Its competing phases and elements may have used any of our builds. Put on one zero, their energies agreed within 0.13 meV per atom in nine of ten, but about one magnetic run in fifty ended in another state."}, "notes": ["The values with spin–orbit coupling rest on a further run, with no atom moved. All the others leave it out.", "The hull is built from a list of measured and predicted phases of these elements, in the same method. Most of those were relaxed by a learned potential and then loosely by DFT, which in a few left the potential's cell as it was.", "Our list of phases has no other structure of this formula, so none was compared.", "The gap in r²SCAN+rVV10 is typically 20 to 30% too narrow, by our tests.", "With spin–orbit coupling a gap in r²SCAN+rVV10 is usually too narrow, so it needn't be nearer the real one than the gap without."], "values": {"formation_energy_eV_per_atom": -1.42, "energy_above_hull_meV_per_atom": 0, "cohesive_energy_eV_per_atom": 4.86, "band_gap_eV": 4.41, "gap_is_direct": false, "least_direct_gap_eV": 4.54, "density_g_per_cm3": 4.06, "volume_Å3_per_atom": 27.41, "magnetic_order": "none", "formation_energy_with_spin_orbit_eV_per_atom": -1.412, "band_gap_with_spin_orbit_eV": 4.29, "least_direct_gap_with_spin_orbit_eV": 4.42, "dimensions_of_bonding": 2, "is_polar": false, "nearest_neighbours_Å": {"C–N": 1.23, "Sr–N": 2.61, "Sr–I": 3.28}, "neighbours": {"Sr": "3 N (1 at 2.61 and 2 at 2.63 Å) and 3 I (1 at 3.28 and 2 at 3.29 Å)", "C": "2 N at 1.23 Å (180° apart)", "N": "1 C at 1.23 Å and 3 Sr (1 at 2.61 and 2 at 2.63 Å)", "I": "3 Sr (1 at 3.28 and 2 at 3.29 Å)"}, "shortest_distances_of_other_pairs_Å": {"Sr–C": 3.34, "Sr–Sr": 3.96}, "lowest_mixture_of_other_formulas": [{"formula": "SrCN2", "space_group": "Pnma", "share_of_atoms": 0.571, "formation_energy_eV_per_atom": -1.014, "structure_is_from": "the Materials Project"}, {"formula": "SrI2", "space_group": "Pnma", "share_of_atoms": 0.429, "formation_energy_eV_per_atom": -1.944, "structure_is_from": "the Materials Project"}], "energy_above_that_mixture_meV_per_atom": -8}, "structure": {"cell": {"a": 9.897, "b": 4.367, "c": 8.925, "beta": 95.8}, "sites": [["Sr", "4i", 0.3166, 0, 0.1774], ["C", "2a", 0, 0, 0], ["N", "4i", 0.1164, 0, 0.9626], ["I", "4i", 0.3705, 0, 0.6606]], "relaxed_in": "r²SCAN+rVV10", "before_relaxation": {"source": "a calculated one from the Open Quantum Materials Database", "space_group": "C2/m", "cell": {"a": 9.657, "b": 4.331, "c": 10.176, "beta": 95.18}, "sites": [["Sr", "4i", 0.312, 0, 0.1603], ["C", "2a", 0, 0, 0], ["N", "4i", 0.1196, 0, 0.9646], ["I", "4i", 0.3717, 0, 0.6815]]}}, "notes_on_the_results": {"notes": ["DFT reaches this structure both by itself and after a learned potential has taken the relaxation's first steps. No distortion of lower symmetry was looked for, except any that an order of spins or orbitals brings, so the crystal may be unstable against one.", "Through its 3 N and 3 I, Sr shares edges with 4 Sr, and corners with 4 Sr (Sr–I–Sr 111°). That count leaves out C.", "The strongest bonds, judged by their lengths, form layers, and the shortest contact between those is I–I at 4.03 Å.", "The formation energy is relative to fcc Sr (ferromagnetic in r²SCAN+rVV10, unlike the real metal; the moments lower that metal by about 8 meV per Sr atom), graphite, N₂ molecules and solid I₂.", "No moments survive from a start with parallel spins.", "The band gap is indirect, from the zone-boundary point k = (1, 0, −0.5) to Γ. The least direct gap lies at the zone-boundary point k = (1, 0, 0). Here k is in the reciprocal axes of the conventional cell."]}, "run_times": {"relaxation_and_ground_state": ["The learned potential PET-MAD, first guess at the structure, which DFT may not use (7 atoms): 16 s on 4 vCPUs (Intel Xeon).", "r²SCAN+rVV10 single point, 3 runs (7 atoms): from 6 s (36 k-points) to 18 s (48 k-points, spin-polarised) on 4 vCPUs (Intel Xeon), summing to 37 s.", "r²SCAN+rVV10 relaxation, 3 runs (7 atoms): from 8 s (36 k-points, 3 steps) to 16 s (48 k-points, 8 steps) on 4 vCPUs (AMD EPYC), summing to 36 s.", "r²SCAN+rVV10 relaxation (7 atoms, 225 k-points, 2 steps): 9 s on 16 vCPUs (AMD EPYC).", "r²SCAN+rVV10 single point with band energies (7 atoms, 48 k-points, bands at 107 k-points): 5 s on 16 vCPUs (AMD EPYC).", "r²SCAN+rVV10 single point with band energies (7 atoms, 48 k-points, bands at 15 k-points): 8 s on 4 vCPUs (Intel Xeon).", "r²SCAN+rVV10+SOC single point with band energies, 2 runs (7 atoms, 36 k-points): 5 s (bands at 10 k-points) and 7 s (with a search for the band edges over many further k-points) on 16 vCPUs (AMD EPYC).", "Together these used 13 vCPU-minutes."]}}